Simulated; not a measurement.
{"formula": "YNiP", "space_group": "P6_3/mmc", "property": "surface energy and work function", "of": {"face": "(1 0 -1 0)", "termination": "half a plane of Y, with NiP at 1.12 Å beneath it as cut"}, "method": {"name": "r²SCAN on a slab", "program": "dft", "known_error": "In our r²SCAN tests, work functions were 0.2 eV too low on average and up to 0.7 (37 faces of 16 crystals), and five elements' mean surface energies within 21% of measurement; compounds' are untested."}, "notes": ["The slab has no spin, so any moment that Ni would take up at the face is left out.", "The surface stress is rough: in our test on one face of a metal, it went from 0.8 to 1.9 N/m with the mesh and the thickness.", "The cut leaves half of one plane on each side, and a face that ends in a whole plane can have very different values.", "The cut breaks 23.2 Y–Ni (2.93 to 3.00 Å), 16.6 Y–P (2.95 to 2.98 Å) and 6.6 Ni–P (2.24 Å) bonds per nm², for the two new faces together.", "The slab is bare and stoichiometric. A learned potential (PET-OMat) chose its cut and starting positions, from which r²SCAN relaxed it. A reconstruction may have been missed, and no other thickness was tried."], "caution": "Some of these results are doubtful; see the notes after them.", "structure": {"cell": {"a": 3.87, "c": 15.585}, "sites": [["Y", "2a", 0, 0, 0], ["Y", "2b", 0, 0, 0.25], ["Ni", "4f", "1/3", "2/3", 0.128], ["P", "4f", "1/3", "2/3", 0.6231]], "relaxed_in": "r²SCAN", "starting_structure": "a calculated one from the Materials Project", "slab": {"atoms": 48, "thickness_A": 13.4, "surface_cell": {"a": 3.87, "b": 15.59, "gamma": 90.0}}}, "values": {"surface_energy_J_per_m2": 1.98, "work_function_eV": 2.88, "tensile_surface_stress_averaged_over_directions_N_per_m": -0.1, "outer_atoms_move_out_from_slab_middle_A": {"Y": -0.28}}, "ground_state": {"method": "r²SCAN", "program": "dft", "energy_above_hull_meV_per_atom": 0, "magnetic_order": "none"}, "notes_on_the_results": {"notes": ["The final run, on a finer mesh than the relaxation's, leaves forces of up to 0.08 eV/Å, so the moves are rough.", "Another cut of this face gives 1.93 J/m²."]}, "run_times": {"this_property": ["The learned potential PET-OMat, first guess at the structure, which DFT may not use (12 atoms): 12 s on 4 vCPUs (AMD EPYC).", "The learned potential PET-OMat, screening and relaxations of candidate slabs, 3 runs (at most 112 atoms): from 38 s (1 face) to 2.5 min (14 faces) on 16 vCPUs (AMD EPYC), summing to 4.1 min.", "r²SCAN relaxation in a fixed cell, 5 runs (cell with vacuum): from 11 s (12 atoms, 100 k-points, 5 steps) to 95 s (48 atoms, 30 k-points, 5 steps) on 16 vCPUs (AMD EPYC), summing to 5.3 min.", "r²SCAN single point, 7 runs: from 32 s (12 atoms, 1,120 k-points) to 98 s (48 atoms, 56 k-points, cell with vacuum) on 16 vCPUs (AMD EPYC), summing to 7.8 min.", "r²SCAN single point, 2 runs (12 atoms): 23 s (980 k-points) and 28 s (196 k-points, cell with vacuum) on 4 vCPUs (AMD EPYC).", "Together these used 4.6 vCPU-hours.", "These runs were for 5 cuts of its faces together."]}}